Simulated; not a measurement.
{"material": "amorphous SiO₂/largely crystalline HfO₂ with an oxide layer of 75% Na and 25% Mo", "family": "dipole layers between amorphous silica and largely crystalline hafnia", "design": {"dopant": "Na", "codopant": "Mo", "share": 25}, "added_cations_1e14_per_cm2": {"Mo": 1.81, "Na": 5.44}, "method": "Learned potentials made this structure. NEP89 quenched the two films, and PET-MAD relaxed them, and then, with every mass set to 25 u, melted the middle of the stack at 5000 K, held it at 3200 K for 4.5 ps, cooled it to 1400 K in 9 ps and then to 100 K, and relaxed it. r²SCAN at 500 eV (PAW, Γ point, dipole correction) then relaxed it for up to 12 steps, towards 0.12 eV/Å. Atoms tagged 0 stayed where the potentials put them, and those tagged 2 moved as one body. The undoped stacks' and crystalline oxides' values were calculated beforehand in the DFT code, with the same PAW files. A threshold shift is the vacuum step of a blank, which is the same stack with a layer of HfO₂, less this stack's.", "check_against_measurements": "This method missed its check: for six elements, differences between mean shifts were 0.32 V off, where 0.25 was allowed and predicting no change gives 0.44. That supports a large change's direction, and not its size. The other quantities are unchecked. No measured shift was compared for Mo. No measured shift was compared for Na.", "limits": "There is no silicon channel, gate metal or fixed charge, and the layer was put at the interface by hand. The potentials have no explicit long-range electrostatics. PET-MAD's energies favour large dipoles more than r²SCAN's do, so it probably exaggerates differences between layers. The slab's free faces can set its gap. The melt's height is fixed by an assumed volume for each oxide, which the added thickness mostly repeats.", "note": "This is one small glass. Its step scatters from glass to glass by 0.6 to 1.2 V, depending on the layer, so only the mean of many is a prediction. A state's shares are as the DFT code divides it among the atoms, and another division would give other shares.", "zero_of_the_shifts": "The blank only adds HfO₂ to HfO₂, which should shift nothing, yet its vacuum step lies 0.26 ± 0.05 V from that of the stack with no layer, for an unknown cause. So the zero of these shifts is unsure by about that much, and those from the blank were mostly more negative than the measured ones.", "threshold_shift_of_all_cells_V": {"mean": -1.388, "standard_error": 0.07, "cells": 127, "mean_from_the_stack_with_no_layer": -1.122}, "r2SCAN": {"vacuum_step_hafnia_less_silica_eV": -0.638, "slab_gap_eV": 2.081, "highest_filled_state_shares": {"O": 0.93, "Si": 0.03, "Hf": 0.0, "Na": 0.03, "Mo": 0.0}, "lowest_empty_state_shares": {"O": 0.41, "Si": 0.01, "Hf": 0.02, "Na": 0.01, "Mo": 0.55}, "threshold_shift_V": -1.748, "largest_force_left_eV_per_angstrom": 0.081, "dopants": {"Mo": {"effective_coordination_number": 3.87, "oxygen_bond_angstrom": 1.764, "share_of_its_oxygens_on_Si": 0.12, "share_of_its_oxygens_on_Hf": 0.5}, "Na": {"effective_coordination_number": 4.11, "oxygen_bond_angstrom": 2.372, "share_of_its_oxygens_on_Si": 0.5, "share_of_its_oxygens_on_Hf": 0.44}}, "Si_O_Si_bridges": 44, "oxygens_on_one_Si": 8, "O_O_bonds": 0}, "structure_from_the_learned_potentials": {"cell_angstrom": [10.5, 10.5, 29.0], "elements": "O Si Si Si O O O Si O O O Si Si O Si O Si Si Si O Si O O Si O O O Si Si O O O O O Si O O Si O O Si O O O O Si O O Si O O O O Si O Si O O O Si Si O O Si O O O O O O O O Hf O O Hf O O O O Hf O O Hf Hf O Hf O O O Hf O Hf O O O O O Hf O Hf O O O Hf O O Hf O O Hf Hf O O Hf O O O O Hf Hf O O O O Hf O Hf O O Hf O O O Hf O O O Hf O Hf O O Hf O Na Na Na O Na O Mo O O Na O O Mo Na O O", "tags": "11100011111001000110111001011001110001011000001100101011000001110010000121212211121221122211111221212111221211112122221122111122221211222222112111111111111111111", "positions_angstrom": [[4.296, 2.305, 11.998], [4.154, 3.854, 11.573], [6.325, 7.48, 9.243], [1.159, 3.825, 6.05], [6.919, 7.622, 6.065], [6.469, 1.469, 6.287], [10.063, 4.202, 10.001], [2.341, 5.24, 13.774], [9.984, 0.971, 10.095], [7.774, 0.602, 11.307], [1.468, 8.815, 13.239], [8.874, 3.632, 6.375], [10.361, 4.846, 8.55], [4.48, 0.365, 13.873], [3.841, 4.795, 5.853], [1.033, 4.197, 7.636], [7.846, 0.888, 6.964], [7.171, 1.29, 9.914], [4.688, 10.063, 9.962], [4.77, 3.497, 5.454], [8.811, 3.651, 10.889], [9.4, 2.597, 12.0], [0.738, 8.418, 17.387], [8.081, 8.376, 6.949], [1.217, 0.791, 8.286], [8.2, 4.861, 11.74], [1.856, 8.238, 7.467], [1.607, 4.162, 16.412], [0.565, 10.435, 9.489], [8.982, 2.022, 6.668], [10.392, 9.069, 8.919], [7.644, 2.856, 10.058], [5.496, 8.659, 9.968], [5.514, 4.692, 11.866], [2.26, 1.358, 7.184], [3.602, 4.779, 7.452], [3.718, 9.927, 8.677], [9.342, 1.021, 11.574], [2.317, 4.683, 5.261], [2.402, 4.077, 15.021], [3.757, 0.875, 12.572], [7.567, 8.204, 8.508], [1.594, 2.268, 6.035], [10.159, 4.002, 5.423], [4.715, 6.122, 5.532], [6.066, 3.047, 6.338], [2.947, 4.518, 12.383], [5.614, 0.906, 9.829], [0.318, 7.854, 7.943], [0.245, 6.421, 8.716], [1.378, 9.897, 10.779], [8.157, 9.908, 6.408], [2.124, 0.937, 12.764], [4.162, 3.597, 8.395], [3.126, 6.522, 14.217], [6.783, 5.642, 11.783], [7.372, 3.883, 5.813], [3.384, 2.216, 7.996], [7.768, 0.681, 8.55], [3.17, 9.232, 7.3], [5.41, 7.195, 6.542], [3.959, 3.943, 9.946], [6.772, 6.5, 10.422], [1.204, 10.124, 12.429], [5.585, 6.609, 8.057], [2.811, 0.039, 6.407], [3.984, 10.239, 11.382], [9.612, 7.793, 6.822], [8.996, 4.578, 7.698], [4.389, 8.449, 6.61], [5.712, 3.369, 7.909], [0.772, 5.459, 13.494], [4.253, 10.494, 23.31], [6.324, 1.539, 15.829], [5.726, 10.495, 21.925], [5.648, 8.754, 17.538], [2.961, 8.751, 23.683], [8.246, 6.993, 21.731], [7.529, 5.726, 17.539], [5.552, 7.017, 18.592], [0.509, 1.898, 18.147], [8.249, 3.494, 21.732], [1.805, 8.5, 19.991], [4.254, 3.494, 23.313], [6.838, 5.247, 22.217], [6.792, 8.785, 20.194], [2.946, 3.528, 19.616], [5.721, 6.995, 21.923], [0.154, 1.744, 23.733], [0.154, 8.745, 23.736], [5.146, 0.335, 19.855], [1.88, 5.454, 20.044], [0.683, 7.169, 18.913], [6.976, 1.521, 20.16], [4.363, 4.981, 19.335], [3.0, 10.495, 21.725], [5.401, 8.743, 23.738], [6.72, 2.917, 13.565], [9.505, 3.494, 23.314], [2.744, 7.077, 18.079], [1.587, 5.249, 22.211], [9.517, 0.714, 18.452], [1.382, 2.191, 19.921], [0.308, 3.136, 16.401], [1.591, 1.746, 22.21], [0.47, 6.997, 21.92], [9.464, 8.384, 19.666], [6.841, 1.744, 22.218], [4.202, 9.138, 19.206], [2.464, 3.576, 17.656], [7.864, 7.012, 19.313], [2.438, 9.298, 17.911], [5.725, 3.495, 21.926], [7.074, 5.196, 20.099], [1.59, 8.747, 22.209], [0.474, 10.496, 21.92], [0.152, 5.246, 23.736], [5.399, 5.246, 23.739], [8.33, 3.748, 15.65], [7.72, 3.337, 19.587], [9.503, 6.995, 23.313], [8.252, 10.488, 21.733], [9.354, 3.408, 18.501], [6.41, 3.316, 18.135], [1.899, 0.65, 17.493], [8.273, 9.948, 19.236], [2.998, 3.497, 21.729], [9.508, 10.492, 23.312], [8.212, 5.247, 23.687], [8.214, 1.747, 23.688], [5.669, 5.057, 17.729], [2.958, 5.25, 23.682], [9.571, 5.976, 18.838], [8.878, 6.565, 15.367], [6.839, 8.745, 22.216], [2.994, 7.004, 21.727], [0.473, 3.497, 21.921], [2.962, 1.747, 23.682], [4.25, 6.996, 23.311], [5.402, 1.744, 23.739], [3.688, 6.909, 19.721], [4.146, 1.922, 19.565], [8.212, 8.744, 23.689], [9.355, 4.868, 17.066], [3.944, 9.29, 16.577], [1.031, 7.025, 11.923], [3.883, 1.078, 15.956], [10.214, 3.544, 13.957], [7.999, 8.978, 14.197], [0.873, 7.362, 15.086], [6.877, 6.583, 13.117], [6.662, 3.131, 15.263], [6.117, 7.638, 15.751], [10.122, 0.135, 12.636], [6.684, 0.429, 13.61], [7.728, 8.519, 17.82], [5.422, 4.389, 15.81], [7.509, 7.413, 14.663], [3.644, 8.628, 14.277], [0.787, 5.545, 16.786], [6.255, 0.041, 18.236]]}, "structure_after_r2SCAN": {"cell_angstrom": [10.5, 10.5, 29.0], "elements": "O Si Si Si O O O Si O O O Si Si O Si O Si Si Si O Si O O Si O O O Si Si O O O O O Si O O Si O O Si O O O O Si O O Si O O O O Si O Si O O O Si Si O O Si O O O O O O O O Hf O O Hf O O O O Hf O O Hf Hf O Hf O O O Hf O Hf O O O O O Hf O Hf O O O Hf O O Hf O O Hf Hf O O Hf O O O O Hf Hf O O O O Hf O Hf O O Hf O O O Hf O O O Hf O Hf O O Hf O Na Na Na O Na O Mo O O Na O O Mo Na O O", "tags": "11100011111001000110111001011001110001011000001100101011000001110010000121212211121221122211111221212111221211112122221122111122221211222222112111111111111111111", "positions_angstrom": [[4.405, 2.274, 11.957], [4.231, 3.82, 11.555], [6.329, 7.472, 9.24], [1.159, 3.825, 6.05], [6.919, 7.622, 6.065], [6.469, 1.469, 6.287], [10.095, 4.154, 9.978], [2.514, 5.213, 13.725], [9.984, 0.955, 10.083], [7.792, 0.57, 11.3], [1.553, 8.922, 13.297], [8.874, 3.632, 6.375], [10.361, 4.846, 8.55], [4.526, 0.37, 13.845], [3.841, 4.795, 5.853], [1.033, 4.197, 7.636], [7.846, 0.888, 6.964], [7.177, 1.274, 9.92], [4.695, 10.052, 9.956], [4.77, 3.497, 5.454], [8.838, 3.627, 10.873], [9.434, 2.58, 11.976], [1.155, 8.284, 17.246], [8.081, 8.376, 6.949], [1.217, 0.791, 8.286], [8.247, 4.861, 11.684], [1.856, 8.238, 7.467], [1.981, 4.116, 16.335], [0.573, 10.428, 9.49], [8.982, 2.022, 6.668], [10.392, 9.069, 8.919], [7.655, 2.836, 10.06], [5.49, 8.643, 9.961], [5.574, 4.667, 11.88], [2.26, 1.358, 7.184], [3.602, 4.779, 7.452], [3.718, 9.927, 8.677], [9.353, 1.007, 11.562], [2.317, 4.683, 5.261], [2.875, 4.192, 15.01], [3.802, 0.884, 12.55], [7.567, 8.204, 8.508], [1.594, 2.268, 6.035], [10.159, 4.002, 5.423], [4.715, 6.122, 5.532], [6.066, 3.047, 6.338], [2.978, 4.426, 12.322], [5.624, 0.886, 9.814], [0.318, 7.854, 7.943], [0.245, 6.421, 8.716], [1.39, 9.908, 10.784], [8.157, 9.908, 6.408], [2.165, 1.01, 12.712], [4.162, 3.597, 8.395], [3.231, 6.607, 13.814], [6.833, 5.628, 11.763], [7.372, 3.883, 5.813], [3.384, 2.216, 7.996], [7.768, 0.681, 8.55], [3.17, 9.232, 7.3], [5.41, 7.195, 6.542], [4.008, 3.943, 9.94], [6.773, 6.48, 10.402], [1.245, 10.18, 12.431], [5.585, 6.609, 8.057], [2.811, 0.039, 6.407], [3.988, 10.229, 11.373], [9.612, 7.793, 6.822], [8.996, 4.578, 7.698], [4.389, 8.449, 6.61], [5.712, 3.369, 7.909], [0.917, 5.33, 13.641], [4.688, 10.354, 23.179], [6.588, 1.399, 15.738], [6.161, 10.356, 21.794], [6.015, 8.615, 17.463], [3.396, 8.612, 23.551], [8.681, 6.854, 21.6], [7.924, 5.607, 17.411], [5.978, 6.882, 18.542], [0.92, 1.808, 18.006], [8.684, 3.355, 21.601], [2.231, 8.308, 19.83], [4.688, 3.355, 23.182], [7.273, 5.108, 22.085], [7.224, 8.677, 20.059], [3.357, 3.381, 19.502], [6.156, 6.856, 21.792], [0.589, 1.605, 23.602], [0.589, 8.606, 23.604], [5.579, 0.21, 19.732], [2.293, 5.314, 19.908], [1.098, 6.967, 18.733], [7.394, 1.389, 20.026], [4.764, 4.828, 19.225], [3.435, 10.356, 21.593], [5.836, 8.604, 23.607], [6.939, 2.817, 13.507], [9.94, 3.355, 23.182], [3.198, 6.934, 17.922], [2.022, 5.11, 22.08], [9.955, 0.601, 18.341], [1.791, 2.05, 19.784], [0.713, 3.07, 16.214], [2.026, 1.607, 22.078], [0.904, 6.858, 21.789], [9.871, 8.245, 19.484], [7.276, 1.605, 22.087], [4.615, 9.008, 19.101], [2.8, 3.437, 17.559], [8.267, 6.883, 19.181], [2.821, 9.175, 17.813], [6.16, 3.356, 21.795], [7.487, 5.042, 19.957], [2.025, 8.608, 22.077], [0.91, 10.357, 21.788], [0.587, 5.107, 23.604], [5.834, 5.106, 23.608], [8.673, 3.552, 15.547], [8.144, 3.193, 19.451], [9.938, 6.856, 23.181], [8.686, 10.349, 21.601], [9.765, 3.282, 18.346], [6.855, 3.192, 17.98], [2.267, 0.52, 17.358], [8.694, 9.807, 19.055], [3.433, 3.358, 21.598], [9.943, 10.353, 23.181], [8.647, 5.108, 23.555], [8.649, 1.608, 23.556], [6.076, 4.94, 17.654], [3.393, 5.111, 23.551], [9.952, 5.828, 18.709], [9.137, 6.468, 15.221], [7.274, 8.606, 22.085], [3.429, 6.865, 21.595], [0.908, 3.358, 21.789], [3.397, 1.608, 23.55], [4.685, 6.857, 23.18], [5.837, 1.605, 23.607], [4.086, 6.778, 19.594], [4.56, 1.783, 19.4], [8.647, 8.605, 23.558], [9.708, 4.745, 16.918], [4.332, 9.199, 16.486], [1.565, 7.069, 12.084], [4.209, 1.02, 15.981], [10.53, 3.284, 13.894], [8.108, 8.93, 14.239], [1.002, 7.379, 15.033], [6.986, 6.584, 13.069], [6.969, 2.998, 15.21], [6.365, 7.356, 15.759], [10.158, 0.161, 12.638], [6.751, 0.312, 13.62], [8.105, 8.366, 17.658], [5.768, 4.289, 15.742], [7.721, 7.308, 14.618], [3.776, 8.66, 14.236], [1.155, 5.467, 16.794], [6.663, -0.094, 18.106]]}, "run_times": ["melt and quench of 2 cells with the learned potential PET-MAD, 64 runs (161 atoms): 1,928 to 7,036 s each on 4 vCPUs (AMD EPYC, Intel Xeon).", "r²SCAN relaxation, 127 runs (161 atoms): 103 to 718 s each on 16 vCPUs (AMD EPYC, Intel Xeon).", "HSE06 single point, 4 runs (161 atoms): 745 to 790 s each on 16 vCPUs (AMD EPYC, Intel Xeon)."]}